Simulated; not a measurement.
{"series": "Au adatoms on monolayer h-BN, under strain", "what_changes": "the biaxial strain", "about": "These values are gathered from the members' own records, and the series may have further members that aren't given here. A pair of members is compared in the methods that have both. The methods disagree on it if two put it in opposite orders, each by more than any stated margin, and it's otherwise too close to tell if one is within that margin. Signs are counted likewise. A percentage is null where the mean size is within the margin. Agreement between methods doesn't show that they're right.", "quantities": [{"quantity": "barrier for hopping, in the easiest direction, in eV", "methods_and_checks": ["Plane-wave PAW in the DFT code. Sites and paths were searched on a learned potential that was corrected to each member's first method, and were converged in every semilocal one, while any hybrid's values are single points. A barrier for hopping is the highest saddle on the lowest route that was found from the adatom's lowest site to a copy of it, less that site's energy. On flat faces, mostly of metals, r²SCAN+rVV10's barriers have a median error of 26% against 87 measurements, which misses our mark of 20%. Only 9 of them weren't on metals."], "members": [{"member": "no strain", "r²SCAN+rVV10": 0.1, "rev-vdW-DF2": 0.046, "PBEsol": 0.054, "HSE06": 0.016}, {"member": "1.5% of biaxial tension", "r²SCAN+rVV10": 0.1, "rev-vdW-DF2": 0.041, "PBEsol": 0.049, "HSE06": 0.028}, {"member": "3% of biaxial tension", "r²SCAN+rVV10": 0.097, "rev-vdW-DF2": 0.034, "PBEsol": 0.041, "HSE06": 0.02}], "agreement": {"margin": 0.02, "all methods": {"on_each_member's_sign": {"agree": 1, "disagree": 0, "too_close_to_tell": 2}, "on_each_pair's_order": {"agree": 0, "disagree": 0, "too_close_to_tell": 3}}, "rev-vdW-DF2 against r²SCAN+rVV10": {"on_each_member's_sign": {"agree": 3, "disagree": 0}, "on_each_pair's_order": {"agree": 0, "disagree": 0, "too_close_to_tell": 3}, "mean_difference": -0.0587, "mean_absolute_difference_as_percent_of_the_mean_size": 59.3, "mean_absolute_difference_in_changes_between_members_as_percent_of_their_mean_size": null}, "PBEsol against r²SCAN+rVV10": {"on_each_member's_sign": {"agree": 3, "disagree": 0}, "on_each_pair's_order": {"agree": 0, "disagree": 0, "too_close_to_tell": 3}, "mean_difference": -0.051, "mean_absolute_difference_as_percent_of_the_mean_size": 51.5, "mean_absolute_difference_in_changes_between_members_as_percent_of_their_mean_size": null}, "HSE06 against r²SCAN+rVV10": {"on_each_member's_sign": {"agree": 1, "disagree": 0, "too_close_to_tell": 2}, "on_each_pair's_order": {"agree": 0, "disagree": 0, "too_close_to_tell": 3}, "mean_difference": -0.0777, "mean_absolute_difference_as_percent_of_the_mean_size": 78.5, "mean_absolute_difference_in_changes_between_members_as_percent_of_their_mean_size": null}}}, {"quantity": "adsorption energy, in eV", "methods_and_checks": ["Plane-wave PAW in the DFT code. Sites and paths were searched on a learned potential that was corrected to each member's first method, and were converged in every semilocal one, while any hybrid's values are single points. An adsorption energy is from the clean slab and the free atom, and is negative where the atom binds. Against 26 measured adsorption energies of metal atoms, nearly all on metals, r²SCAN+rVV10's median error is 26% (0.53 eV; always guessing the measured median gives 15%), and it binds too strongly in 21. That misses our mark of 10%."], "members": [{"member": "no strain", "r²SCAN+rVV10": -0.54, "rev-vdW-DF2": -0.38, "PBEsol": -0.407, "HSE06+D3(BJ)": -0.322}, {"member": "1.5% of biaxial tension", "r²SCAN+rVV10": -0.567, "rev-vdW-DF2": -0.403, "PBEsol": -0.444, "HSE06+D3(BJ)": -0.337}, {"member": "3% of biaxial tension", "r²SCAN+rVV10": -0.598, "rev-vdW-DF2": -0.429, "PBEsol": -0.484, "HSE06+D3(BJ)": -0.35}], "agreement": {"margin": 0.02, "all methods": {"on_each_member's_sign": {"agree": 3, "disagree": 0}, "on_each_pair's_order": {"agree": 1, "disagree": 0, "too_close_to_tell": 2}}, "rev-vdW-DF2 against r²SCAN+rVV10": {"on_each_member's_sign": {"agree": 3, "disagree": 0}, "on_each_pair's_order": {"agree": 3, "disagree": 0}, "mean_difference": 0.164, "mean_absolute_difference_as_percent_of_the_mean_size": 28.9, "mean_absolute_difference_in_changes_between_members_as_percent_of_their_mean_size": 15.5}, "PBEsol against r²SCAN+rVV10": {"on_each_member's_sign": {"agree": 3, "disagree": 0}, "on_each_pair's_order": {"agree": 3, "disagree": 0}, "mean_difference": 0.123, "mean_absolute_difference_as_percent_of_the_mean_size": 21.7, "mean_absolute_difference_in_changes_between_members_as_percent_of_their_mean_size": 32.8}, "HSE06+D3(BJ) against r²SCAN+rVV10": {"on_each_member's_sign": {"agree": 3, "disagree": 0}, "on_each_pair's_order": {"agree": 1, "disagree": 0, "too_close_to_tell": 2}, "mean_difference": 0.232, "mean_absolute_difference_as_percent_of_the_mean_size": 40.8, "mean_absolute_difference_in_changes_between_members_as_percent_of_their_mean_size": 51.7}}}]}